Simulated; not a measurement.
{"formula": "LaAu2InAl", "space_group": "P4/nmm", "property": "Mössbauer parameters", "of": {"nucleus": "197Au"}, "method": {"name": "r²SCAN", "program": "dft", "known_error": "Those of linear gold(I) were 11 to 38% too small, and those of square-planar gold(III) up to 1.9 mm/s off, most of all where the measured one is near zero."}, "notes": ["Spin–orbit coupling is left out, which can move the gradients at and beside Au and In. In our tests it moved some heavy elements' by next to nothing, and Bi's in Bi₂Se₃ by over half.", "The line was fitted to shifts from −1.47 to +2.45 mm/s, so one outside that range may be further off."], "caution": "Some of these results are doubtful; see the notes after them.", "values": {"sites": {"Au1": {"isomer_shift_mm_per_s": null, "quadrupole_splitting_mm_per_s": -0.95, "Vzz_1e21_V_per_m2": -8.99, "asymmetry": 0, "Vzz_axis": "along c"}, "Au2": {"isomer_shift_mm_per_s": null, "quadrupole_splitting_mm_per_s": -0.23, "Vzz_1e21_V_per_m2": -2.18, "asymmetry": 0, "Vzz_axis": "along c (towards a neighbouring Al)"}}}, "structure": {"origin_choice": 2, "cell": {"a": 4.509, "c": 10.985}, "sites": [["La", "2c", 0.25, 0.25, 0.2377], ["Au", "2a", 0.75, 0.25, 0], ["Au", "2c", 0.25, 0.25, 0.6566], ["In", "2b", 0.75, 0.25, 0.5], ["Al", "2c", 0.25, 0.25, 0.883]], "relaxed_in": "r²SCAN", "starting_structure": "a calculated one from the Open Quantum Materials Database"}, "ground_state": {"method": "r²SCAN", "program": "dft", "energy_above_hull_meV_per_atom": 0, "magnetic_order": "none"}, "notes_on_the_results": {"notes": ["The parameters are for atoms at rest. Velocities are for the γ ray of 77.3 keV. The splitting has the sign of eQVzz, for the ground level's tabulated quadrupole moment Q of +547 mb (Stone, IAEA, INDC(NDS)-0833, 2021). A site's number counts its element's sites in the structure's order.", "At Au1 the isomer shift comes out as +4.37 mm/s.", "At Au1, a coarser mesh of k-points changes the quadrupole splitting by 0.07 mm/s.", "At Au2 the isomer shift comes out as +4.64 mm/s.", "At Au2, a coarser mesh of k-points changes the quadrupole splitting by 0.04 mm/s.", "By Löwdin's projections in the DFT code, Au1's d orbitals hold 9.59 electrons, and dxy + dx²−y² − (dxz + dyz)/2 − dz² is +0.01, with z along the axis of Vzz; Au2's d orbitals hold 9.58 electrons, and dxy + dx²−y² − (dxz + dyz)/2 − dz² is +0.01, with z along the axis of Vzz. These counts move charge from anions to cations, so they compare only between sites with like neighbours, and to about 0.03 electron. A positive imbalance makes Vzz more positive, but uneven p orbitals, which aren't counted, often outweigh it.", "The isomer shift is against a source in Pt, from the density at the nucleus by a straight line that is fitted to the measured shifts of 12 sites. It misses those by nearly a fifth of their range, so the shift isn't given as a value."]}, "run_times": {"this_property": ["r²SCAN single point with electric field gradients (10 atoms, 1,690 k-points): 1.9 min on 4 vCPUs (Intel Xeon).", "r²SCAN single point with electric field gradients on a coarser k-mesh as a check (10 atoms, 784 k-points): 27 s on 4 vCPUs (Intel Xeon).", "r²SCAN single point (10 atoms, 384 k-points): 25 s on 4 vCPUs (AMD EPYC).", "Together these used 11 vCPU-minutes."]}}